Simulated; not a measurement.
{"material": "amorphous Si₉₄La₆ oxynitride with 70% N", "family": "silicate glasses and oxynitrides", "design": {"base": "Si", "second": "La", "second_percent": 6, "third": null, "third_percent": 0, "fourth": null, "fourth_percent": 0, "nitrogen": 70}, "nominal_atomic_percent": {"La": 2.44, "N": 41.54, "O": 17.8, "Si": 38.22}, "method": "One cell of this glass, which learned potentials quenched from the melt and DFT then relaxed. One cell's values scatter about the glass's. Springs kept the hot anions from pairing. So fast a quench leaves more disorder than a real glass has, and the composition may really crystallise or unmix. VASP then calculated the cells in r²SCAN+rVV10 at one k-point, without spin. A cell counts as relaxed if no force is over 0.15 eV/Å. A learned potential proposes how the ions follow a strain or a field, and directions in which it slides are pinned. That can leave one cell's modulus a fifth too high. The moduli are Voigt's averages, an upper bound. Neighbours are counted within 1.32 times the cation's usual distance to its three nearest anions, and their means are over the cations. The mean bond length averages each kind of bond's median. The formation energy is from the elements' crystals and molecules, whose runs had their own cutoff and k-meshes, with no correction. The electrons' responses are plain r²SCAN's. The spectrum is of independent electrons on a finer mesh, with the empty bands raised by HSE06's shift. Tauc's line is fitted where α is 30,000 to 200,000 per cm, and no gap is given where it ends well below the cells' lowest transitions. The index is at 633 nm, from ε∞ in a finite field, with that spectrum's dispersion.", "check_against_measurements": {"summary": "Against measurements on dense films and bulk glasses of oxides and oxynitrides, this method's mean error, and its root-mean-square error in a change, were: density 1% low and 5% (45 cases); Young's modulus 18% low and 21% (29 cases); index 1% high and 3% (34 cases); dielectric constant κ 3% low and 37% (76 cases); Tauc gap 13% low and 23% (31 cases, and 1 with no value). Over amorphous materials of all sorts, they were 1% high and 2% for 50 bond lengths, and 1% high and 13% for 53 coordination numbers. No formation energy or thermal conductivity was compared.", "properties": {"density": {"bar": "met", "least_change_taken_as_resolved": "12%"}, "Young's modulus": {"bar": "missed, with an error in a change of 21% (23% among films), against a bar of 11% and 64% for predicting no change", "least_change_taken_as_resolved": "26%"}, "refractive index": {"bar": "missed, with an error in a change of 4.1% among films, against a bar of 3.5% and 19% for predicting no change", "least_change_taken_as_resolved": "7%"}, "dielectric constant κ": {"bar": "missed, with an error in a change of 37% (45% among films), against a bar of 15% and 90% for predicting no change", "least_change_taken_as_resolved": "45%"}, "Tauc gap": {"bar": "missed, with an error in a change of 23%, against a bar of 9% and 39% for predicting no change", "least_change_taken_as_resolved": "26%"}, "mean bond length": {"bar": "missed, with an error in a change of 2.7% among films, against a bar of 2% and 22% for predicting no change", "least_change_taken_as_resolved": "4%"}, "mean coordination number": {"bar": "missed, with an error in a change of 13% (15% among films), against a bar of 10% and 69% for predicting no change", "least_change_taken_as_resolved": "17%"}}}, "atoms_in_the_cell": {"La": 2, "N": 42, "O": 18, "Si": 39}, "density_g_per_cm3": 3.201, "youngs_modulus_gpa": 204.649, "mean_coordination": 4.146, "mean_bond_length_angstrom": 1.8, "formation_energy_ev_per_atom": -1.622, "bulk_modulus_gpa": 136.928, "shear_modulus_gpa": 81.801, "failures": [], "structure_from_the_learned_potential": {"cubic_cell_side_angstrom": 10.522, "positions_angstrom": {"La": [[0.284, 0.412, 4.98], [8.594, 5.731, 8.128]], "N": [[7.308, 9.207, 5.067], [1.98, 4.034, 6.474], [5.125, 8.093, 9.086], [3.176, 3.644, 8.759], [9.261, 5.754, 3.386], [0.177, 7.346, 8.362], [4.711, 2.452, 6.664], [7.674, 1.174, 6.006], [1.377, 1.863, 2.793], [3.922, 1.888, 1.786], [4.751, 4.157, 0.455], [8.079, 8.022, 9.649], [3.419, 6.167, 7.144], [5.99, 10.235, 10.133], [3.596, 0.152, 8.484], [9.291, 9.607, 7.019], [10.102, 1.252, 0.529], [0.862, 1.832, 8.725], [8.187, 1.12, 8.96], [2.496, 6.569, 9.966], [2.568, 4.541, 2.552], [5.756, 3.535, 2.868], [6.471, 6.095, 3.411], [0.386, 3.714, 4.298], [6.69, 9.667, 7.676], [8.001, 3.627, 4.434], [9.914, 2.651, 6.501], [7.458, 3.72, 7.135], [10.27, 8.71, 1.09], [6.695, 2.143, 0.991], [5.418, 4.752, 5.536], [6.023, 0.678, 3.533], [9.926, 6.063, 0.099], [7.649, 4.943, 1.154], [2.533, 1.24, 6.468], [5.283, 7.495, 6.367], [4.782, 10.126, 5.753], [2.153, 7.43, 2.053], [1.687, 10.225, 1.345], [3.851, 6.503, 4.085], [1.796, 3.106, 0.502], [9.864, 3.586, 1.883]], "O": [[1.018, 4.801, 8.76], [8.041, 7.571, 1.748], [5.621, 2.288, 9.167], [8.898, 0.547, 3.714], [0.883, 9.231, 3.711], [3.11, 2.866, 4.463], [4.62, 6.889, 1.468], [3.315, 10.502, 3.482], [9.383, 3.499, 9.786], [9.779, 7.866, 5.056], [10.124, 5.432, 6.064], [1.249, 6.31, 4.293], [3.551, 9.007, 0.31], [7.894, 7.182, 6.692], [5.437, 4.728, 8.297], [0.104, 9.954, 9.362], [1.295, 9.755, 7.3], [5.19, 8.658, 3.383]], "Si": [[5.614, 1.865, 2.384], [9.424, 4.025, 3.489], [6.316, 3.851, 1.269], [10.21, 6.374, 4.671], [1.112, 8.78, 2.213], [6.416, 4.463, 4.138], [2.646, 0.797, 2.244], [4.76, 3.665, 9.358], [0.865, 6.433, 9.598], [8.558, 8.422, 5.948], [7.866, 6.172, 2.471], [6.738, 8.886, 9.229], [3.34, 3.534, 1.331], [4.193, 0.761, 6.887], [5.088, 7.079, 3.026], [8.298, 2.803, 6.027], [2.487, 4.929, 7.824], [1.67, 3.194, 9.377], [4.416, 9.655, 9.649], [6.031, 9.036, 6.22], [2.419, 6.179, 3.191], [9.054, 7.673, 0.454], [1.857, 3.341, 3.56], [3.229, 7.426, 0.694], [1.923, 0.611, 7.944], [5.835, 3.789, 6.911], [4.78, 10.1, 4.013], [0.031, 8.967, 8.057], [6.659, 1.303, 9.994], [0.328, 3.908, 5.989], [4.438, 6.162, 5.622], [9.251, 4.522, 0.595], [4.567, 7.186, 7.847], [0.248, 10.203, 0.434], [0.46, 2.386, 1.441], [3.103, 2.789, 6.066], [8.004, 0.241, 7.43], [7.513, 0.331, 4.466], [9.689, 1.847, 9.476]]}}, "structure_relaxed_by_dft": {"cubic_cell_side_angstrom": 10.528, "positions_angstrom": {"La": [[0.309, 0.369, 4.992], [8.593, 5.726, 8.132]], "N": [[7.317, 9.211, 5.069], [1.985, 4.025, 6.455], [5.112, 8.119, 9.095], [3.178, 3.656, 8.764], [9.264, 5.753, 3.394], [0.191, 7.359, 8.355], [4.717, 2.455, 6.661], [7.666, 1.183, 6.006], [1.377, 1.853, 2.783], [3.92, 1.88, 1.787], [4.753, 4.159, 0.46], [8.07, 8.017, 9.646], [3.407, 6.172, 7.146], [5.996, 10.253, 10.137], [3.601, 0.158, 8.5], [9.293, 9.615, 7.014], [10.101, 1.257, 0.523], [0.867, 1.837, 8.726], [8.186, 1.13, 8.957], [2.498, 6.606, 9.971], [2.562, 4.542, 2.556], [5.763, 3.528, 2.874], [6.473, 6.092, 3.409], [0.375, 3.686, 4.302], [6.694, 9.675, 7.676], [8.002, 3.635, 4.445], [9.912, 2.653, 6.531], [7.466, 3.726, 7.15], [10.274, 8.708, 1.078], [6.703, 2.148, 0.993], [5.42, 4.756, 5.544], [6.031, 0.674, 3.536], [9.928, 6.071, 0.088], [7.659, 4.943, 1.154], [2.536, 1.239, 6.477], [5.281, 7.505, 6.393], [4.783, 10.128, 5.754], [2.157, 7.428, 2.055], [1.678, 10.225, 1.336], [3.857, 6.504, 4.089], [1.801, 3.103, 0.502], [9.88, 3.599, 1.881]], "O": [[1.03, 4.821, 8.753], [8.045, 7.576, 1.747], [5.624, 2.299, 9.177], [8.921, 0.546, 3.73], [0.89, 9.227, 3.697], [3.105, 2.843, 4.453], [4.621, 6.889, 1.472], [3.314, 10.496, 3.477], [9.402, 3.503, 9.792], [9.799, 7.874, 5.061], [10.134, 5.428, 6.066], [1.251, 6.298, 4.296], [3.57, 9.028, 0.344], [7.912, 7.175, 6.683], [5.454, 4.734, 8.309], [0.043, 9.97, 9.368], [1.293, 9.77, 7.324], [5.2, 8.66, 3.389]], "Si": [[5.617, 1.859, 2.384], [9.421, 4.017, 3.489], [6.317, 3.858, 1.273], [10.219, 6.377, 4.675], [1.113, 8.776, 2.196], [6.416, 4.463, 4.143], [2.645, 0.79, 2.238], [4.758, 3.678, 9.367], [0.869, 6.455, 9.599], [8.567, 8.426, 5.943], [7.872, 6.179, 2.475], [6.731, 8.895, 9.234], [3.347, 3.531, 1.334], [4.204, 0.76, 6.894], [5.094, 7.08, 3.031], [8.3, 2.806, 6.038], [2.49, 4.918, 7.801], [1.674, 3.199, 9.383], [4.421, 9.674, 9.675], [6.036, 9.038, 6.224], [2.426, 6.18, 3.197], [9.05, 7.675, 0.444], [1.85, 3.334, 3.556], [3.236, 7.441, 0.701], [1.936, 0.622, 7.961], [5.843, 3.794, 6.92], [4.782, 10.103, 4.016], [0.021, 8.978, 8.062], [6.669, 1.312, 9.999], [0.327, 3.897, 5.991], [4.445, 6.172, 5.633], [9.262, 4.529, 0.595], [4.532, 7.21, 7.865], [0.229, 10.212, 0.435], [0.46, 2.387, 1.435], [3.111, 2.781, 6.055], [8.0, 0.248, 7.427], [7.523, 0.33, 4.469], [9.695, 1.845, 9.47]]}}, "run_times": ["melt and quench on the learned potential PET-MAD-S 1.6 (with VASP's single points, to correct its pressure), 6 runs (101 to 103 atoms): 4,637 to 9,542 s each on 4 vCPUs (AMD EPYC, Intel Xeon).", "r²SCAN+rVV10 relaxation in VASP, 6 runs (101 to 103 atoms): 264 to 541 s each on 16 vCPUs (AMD EPYC, Intel Xeon).", "r²SCAN response to a field in VASP, 4 runs (101 to 103 atoms): 661 to 1,997 s each on 16 vCPUs (AMD EPYC, Intel Xeon).", "r²SCAN+rVV10 force constants in VASP, 4 runs (101 to 103 atoms): 553 to 935 s each on 16 vCPUs (AMD EPYC, Intel Xeon).", "r²SCAN+rVV10 elastic constants in VASP, 6 runs (101 to 103 atoms): 620 to 1,241 s each on 16 vCPUs (AMD EPYC, Intel Xeon).", "HSE06 levels in VASP, 4 runs (101 to 103 atoms): 150 to 239 s each on 16 vCPUs (AMD EPYC, Intel Xeon).", "r²SCAN optical spectrum in VASP, 4 runs (101 to 103 atoms): 403 to 832 s each on 16 vCPUs (AMD EPYC, Intel Xeon)."]}